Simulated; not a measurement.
{"formula": "TiCuAl", "space_group": "Cmcm", "property": "Bader charges", "method": {"name": "r²SCAN, with Bader's analysis of the density", "program": "our DFT code", "known_error": "In our tests on over 100 crystals, our DFT code's and VASP's mean charges of an element differed by 0.01 e in the median, and by about 0.3 e at most, in perchlorates, where our DFT code's match a calculation with all the electrons."}, "notes": ["A Bader charge is not an oxidation state: in a salt it's usually smaller, and in an alloy it also counts how the atoms share the space.", "Our own script averages the atoms' charges, and gives any maximum of the density on a bond between two like atoms of a non-metal or metalloid to those atoms.", "Electrons between the atoms, as in an electride, count as an atom's unless the density has a maximum there."], "caution": "The crystal's structure or ground state is in some doubt; see the notes after the results.", "values": {"mean_charges_e": {"Ti": 1.01, "Cu": -1.29, "Al": 0.27}, "mean_basin_volumes_Å3": {"Ti": 11.7, "Cu": 17.3, "Al": 13.9}}, "structure": {"cell": {"a": 4.073, "b": 10.362, "c": 4.071}, "sites": [["Ti", "4c", 0, 0.0944, 0.25], ["Cu", "4c", 0, 0.7542, 0.25], ["Al", "4c", 0, 0.404, 0.25]], "relaxed_in": "r²SCAN", "starting_structure": "a calculated one from the Alexandria database"}, "ground_state": {"method": "r²SCAN", "program": "our DFT code", "energy_above_hull_meV_per_atom": 48, "magnetic_order": "ferromagnetic", "kind_of_order_is_decided_in_this_method": false}, "notes_on_the_results": {"notes": ["The remaining notes are on the crystal's structure and ground state.", "The crystal lies 48 meV per atom above another structure of this formula, one from our own calculations in space group Cmcm too but with its atoms arranged differently.", "The magnetic order is undecided, since the lowest states are too close to rank with confidence. DFT often gives a metal weak moments that the real one lacks, so this one's may not be real."]}, "run_times": {"this_property": ["Our DFT code, r²SCAN single point with Bader charges (6 atoms, 1,080 k-points, spin-polarised): 51 s on 4 vCPUs (AMD EPYC)."]}}